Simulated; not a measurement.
{"formula": "C12H16Br2O2", "space_group": "P-1", "property": "electric field gradients and quadrupole couplings", "method": {"name": "r²SCAN+rVV10", "program": "dft", "known_error": "In our tests on 74 crystals, 83 quadrupole couplings of various elements lay typically 10% from the measured ones, and within 25% four times in five, though small ones can be far off."}, "notes": ["The gradients are for atoms at rest. Vzz is the tensor's principal value of largest size. A coupling is the size of eQVzz/h, for the isotope's tabulated quadrupole moment Q (Stone, IAEA, INDC(NDS)-0833, 2021). A site's number counts its element's sites in the structure's order.", "Our tests had no ²H. Where water or a CH₃, NH₃ or NH₄ group turns, a measured coupling is an average, and can be far smaller.", "The remaining notes are on the crystal's structure and ground state.", "In a crystal of molecules, the gap in r²SCAN+rVV10 was typically 35 to 45% narrower than by G₀W₀ in our tests."], "caution": "Some of these results are doubtful; see the notes after them.", "structure": {"cell": {"a": 5.704, "b": 7.035, "c": 15.638, "alpha": 77.29, "beta": 80.4, "gamma": 82.03}, "sites": [["C", "2i", -0.0018, 0.2323, 0.1234], ["C", "2i", 0.0093, 0.3581, 0.2661], ["C", "2i", 0.141, 0.3075, 0.1798], ["C", "2i", 0.149, 0.4295, 0.324], ["C", "2i", 0.1774, 0.2842, 0.4119], ["C", "2i", 0.1867, 0.1481, 0.055], ["C", "2i", 0.2068, 0.9803, 0.3477], ["C", "2i", 0.3023, 0.3787, 0.4681], ["C", "2i", 0.3088, 0.9707, 0.252], ["C", "2i", 0.3255, 0.0901, 0.3978], ["C", "2i", 0.3674, 0.1604, 0.1863], ["C", "2i", 0.4281, 0.1204, 0.0918], ["H", "2i", 0.0001, 0.25, 0.4462], ["H", "2i", 0.051, 0.5656, 0.34], ["H", "2i", 0.1002, 0.8831, 0.8326], ["H", "2i", 0.1339, 0.6554, 0.9056], ["H", "2i", 0.1389, 0.0102, 0.0453], ["H", "2i", 0.1972, 0.2484, -0.0093], ["H", "2i", 0.1945, 0.8889, 0.2274], ["H", "2i", 0.2066, 0.5203, 0.4768], ["H", "2i", 0.3257, 0.4628, 0.2895], ["H", "2i", 0.3125, 0.2852, 0.5333], ["H", "2i", 0.3374, -0.0032, 0.4632], ["H", "2i", 0.4833, 0.4042, 0.4353], ["H", "2i", 0.5058, 0.1186, 0.3652], ["H", "2i", 0.5092, 0.2211, 0.2074], ["H", "2i", 0.4535, 0.7746, 0.9483], ["H", "2i", 0.5225, -0.0255, 0.0922], ["O", "2i", 0.0305, 0.8977, 0.3813], ["O", "2i", 0.2018, 0.664, 0.7134], ["Br", "2i", 0.2464, 0.5675, 0.1112], ["Br", "2i", 0.3921, 0.206, 0.7366]], "relaxed_in": "r²SCAN+rVV10", "starting_structure": "a measured one from the Crystallography Open Database"}, "values": {"sites": {"C1": {"Vzz_1e21_V_per_m2": 1.1, "asymmetry": 0.51}, "C2": {"Vzz_1e21_V_per_m2": 5.1, "asymmetry": 0.23}, "C3": {"Vzz_1e21_V_per_m2": 4.88, "asymmetry": 0.07}, "C4": {"Vzz_1e21_V_per_m2": -0.88, "asymmetry": 0.83}, "C5": {"Vzz_1e21_V_per_m2": -1.24, "asymmetry": 0.66}, "C6": {"Vzz_1e21_V_per_m2": 0.99, "asymmetry": 0.78}, "C7": {"Vzz_1e21_V_per_m2": 5.08, "asymmetry": 0.22}, "C8": {"Vzz_1e21_V_per_m2": 0.85, "asymmetry": 0.31}, "C9": {"Vzz_1e21_V_per_m2": 4.32, "asymmetry": 0.16}, "C10": {"Vzz_1e21_V_per_m2": -0.89, "asymmetry": 0.62}, "C11": {"Vzz_1e21_V_per_m2": -1.49, "asymmetry": 0.64}, "C12": {"Vzz_1e21_V_per_m2": 1.18, "asymmetry": 0.74}, "H1": {"Vzz_1e21_V_per_m2": 2.68, "asymmetry": 0.02, "isotope": "2H", "quadrupole_coupling_size_MHz": 0.185, "highest_NQR_line_MHz": 0.14}, "H2": {"Vzz_1e21_V_per_m2": 2.63, "asymmetry": 0.03, "isotope": "2H", "quadrupole_coupling_size_MHz": 0.182, "highest_NQR_line_MHz": 0.138}, "H3": {"Vzz_1e21_V_per_m2": 2.66, "asymmetry": 0.02, "isotope": "2H", "quadrupole_coupling_size_MHz": 0.184, "highest_NQR_line_MHz": 0.139}, "H4": {"Vzz_1e21_V_per_m2": 2.77, "asymmetry": 0.02, "isotope": "2H", "quadrupole_coupling_size_MHz": 0.192, "highest_NQR_line_MHz": 0.145}, "H5": {"Vzz_1e21_V_per_m2": 2.79, "asymmetry": 0.02, "isotope": "2H", "quadrupole_coupling_size_MHz": 0.193, "highest_NQR_line_MHz": 0.145}, "H6": {"Vzz_1e21_V_per_m2": 2.76, "asymmetry": 0.02, "isotope": "2H", "quadrupole_coupling_size_MHz": 0.191, "highest_NQR_line_MHz": 0.144}, "H7": {"Vzz_1e21_V_per_m2": 2.66, "asymmetry": 0.02, "isotope": "2H", "quadrupole_coupling_size_MHz": 0.184, "highest_NQR_line_MHz": 0.139}, "H8": {"Vzz_1e21_V_per_m2": 2.8, "asymmetry": 0.03, "isotope": "2H", "quadrupole_coupling_size_MHz": 0.193, "highest_NQR_line_MHz": 0.147}, "H9": {"Vzz_1e21_V_per_m2": 2.68, "asymmetry": 0.04, "isotope": "2H", "quadrupole_coupling_size_MHz": 0.185, "highest_NQR_line_MHz": 0.14}, "H10": {"Vzz_1e21_V_per_m2": 2.79, "asymmetry": 0.03, "isotope": "2H", "quadrupole_coupling_size_MHz": 0.193, "highest_NQR_line_MHz": 0.146}, "H11": {"Vzz_1e21_V_per_m2": 2.73, "asymmetry": 0.03, "isotope": "2H", "quadrupole_coupling_size_MHz": 0.188, "highest_NQR_line_MHz": 0.143}, "H12": {"Vzz_1e21_V_per_m2": 2.74, "asymmetry": 0.03, "isotope": "2H", "quadrupole_coupling_size_MHz": 0.19, "highest_NQR_line_MHz": 0.144}, "H13": {"Vzz_1e21_V_per_m2": 2.66, "asymmetry": 0.04, "isotope": "2H", "quadrupole_coupling_size_MHz": 0.183, "highest_NQR_line_MHz": 0.139}, "H14": {"Vzz_1e21_V_per_m2": 2.61, "asymmetry": 0.02, "isotope": "2H", "quadrupole_coupling_size_MHz": 0.18, "highest_NQR_line_MHz": 0.136}, "H15": {"Vzz_1e21_V_per_m2": 2.78, "asymmetry": 0.03, "isotope": "2H", "quadrupole_coupling_size_MHz": 0.192, "highest_NQR_line_MHz": 0.146}, "H16": {"Vzz_1e21_V_per_m2": 2.77, "asymmetry": 0.02, "isotope": "2H", "quadrupole_coupling_size_MHz": 0.191, "highest_NQR_line_MHz": 0.144}, "O1": {"Vzz_1e21_V_per_m2": -18.4, "asymmetry": 0.39, "isotope": "17O", "quadrupole_coupling_size_MHz": 11.4, "highest_NQR_line_MHz": 3.33}, "O2": {"Vzz_1e21_V_per_m2": -18.2, "asymmetry": 0.38, "isotope": "17O", "quadrupole_coupling_size_MHz": 11.3, "highest_NQR_line_MHz": 3.3}, "Br1": {"Vzz_1e21_V_per_m2": 71.1, "asymmetry": 0.07, "Vzz_axis": "towards a neighbouring C", "isotope": "79Br", "quadrupole_coupling_size_MHz": 531, "highest_NQR_line_MHz": 266}, "Br2": {"Vzz_1e21_V_per_m2": 77.1, "asymmetry": 0.08, "Vzz_axis": "towards a neighbouring C", "isotope": "79Br", "quadrupole_coupling_size_MHz": 575, "highest_NQR_line_MHz": 288}}}, "ground_state": {"method": "r²SCAN+rVV10", "program": "dft", "energy_above_hull_meV_per_atom": 159, "magnetic_order": "none"}, "notes_on_the_results": {"notes": ["By Löwdin's projections, Br1's p orbital along the axis of Vzz holds 1.25 electrons, and the two across it 1.95 each on average; Br2's p orbital along the axis of Vzz holds 1.20 electrons, and the two across it 1.95 each on average. These counts move charge from anions to cations, so they compare only between sites with like neighbours, and to about 0.03 electron. In our tests such counts followed large changes of a gradient, but not always those of about 10%.", "Where the asymmetry is near 1, Vzz's sign and axis say little.", "The remaining notes are on the crystal's structure and ground state.", "Its volume ends 6% smaller than in the measured structure from which it began. The calculation leaves out thermal and zero-point expansion."]}, "run_times": {"this_property": ["r²SCAN+rVV10 single point with electric field gradients (64 atoms, 72 k-points): 35 s on 16 vCPUs (Intel Xeon).", "r²SCAN+rVV10 single point (64 atoms, 72 k-points): 53 s on 16 vCPUs (Intel Xeon).", "Together these used 23 vCPU-minutes."]}}